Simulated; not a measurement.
{"title": "Al(CH₃)₂* + H* → AlCH₃* + CH₄(g), at two bonded surface atoms (Al–H and N–Al(CH₃)₂) on AlN(10-10)", "sort": "elimination from an adsorbed fragment", "process": "epitaxy on AlN from the vapour, or its doping, pretreatment or contamination", "equation": "Al(CH₃)₂* + H* → AlCH₃* + CH₄(g)", "surface": "AlN(10-10): the unreconstructed m-plane. It is clean but for the reacting site. The site is two bonded surface atoms (Al and N), of which the first bears H and the second Al(CH₃)₂. In the equation, * marks a group on the surface.", "series": [{"series": "elimination from an adsorbed fragment, as the reaction changes (crystal: AlN; face: (10-10); cover of the other sites: none; site: two bonded surface atoms; group's atom: the anion)", "what_changes": "the reaction", "here": "Al(CH₃)₂* + H* → AlCH₃* + CH₄(g), at two bonded surface atoms (Al–H and N–Al(CH₃)₂)"}, {"series": "elimination from an adsorbed fragment, as the crystal changes (reaction: Al(CH₃)₂* + H* → AlCH₃* + CH₄(g); face: (10-10); cover of the other sites: none; site: two bonded surface atoms; group's atom: the anion)", "what_changes": "the crystal", "here": "AlN, at two bonded surface atoms (Al–H and N–Al(CH₃)₂)"}], "method": {"slab": "The slab has 6 atomic layers, and was built at the bulk's r²SCAN+rVV10 lattice constants. Its lowest two layers are held, as is the underside's ending of H. The top's reconstruction and cover were chosen, and weren't tested against others. For this record DFT relaxed all but the 48 held atoms of the slab's 122 (Al₄₉C₂H₂₃N₄₈), in a periodic cell of 12.42 by 9.95 Å at 90° (1.23 nm²) that is 25 Å high. Any DFT that went into making the slab beforehand, as for its lattice constants, was done in our DFT code, another plane-wave PAW code.", "dft": "Plane-wave PAW DFT in VASP 6.6.1, with a cutoff of 500 eV, a 2×2 mesh of k-points shifted from Γ by 0.5 and 0.5 of a step, Gaussian smearing of 0.02 eV and a dipole correction. Each gas is one molecule in a box, at the same cutoff. The PAW datasets are VASP's Al, C_GW_new, H_GW and N_GW_new, whose projectors are applied in real space on slabs. Structures were converged on r²SCAN+rVV10's own forces, to 0.03 eV/Å unless a doubt says otherwise, by our optimiser, in which a learned potential only chooses the next point. Each energy is then a single point from a fresh start, with its total moment held at a whole number. Where a closed shell on a slab had orbitals that polarise easily, or a narrow gap, a start with opposed moments was tried too, and a triplet if that won, if the gap was narrow or, in r²SCAN+rVV10, if one atom had filled and empty levels close together. A molecule with a small gap was tried at other total moments. Other methods began from r²SCAN+rVV10's moments, and on a slab kept an open shell's total. The lowest state is given, and that search can miss a lower one. The values in HSE06-D3(BJ), rev-vdW-DF2 and RPBE are such single points on r²SCAN+rVV10's structures, and not those methods' own minima or saddles. RPBE has no dispersion term, so can put a state that dispersion binds, as it does a large adsorbed molecule, far too high. Short launches in RPBE start each run, seed its spins, and print the charges of r²SCAN+rVV10's orbitals, which they then hold still. Their energies and forces, of which VASP can warn, aren't used.", "search": "Paths were searched with the potential PET-MAD (PET-MAD-S 1.6, learned from r²SCAN without spin), with D3(BJ) added. From 2 choices of reacting atoms it relaxed 112 poses with the bonds half made, tried to climb from 16 of them to saddles, and drove the bonds from 10 other starts, and found 22 paths, repeats included. 3 of the lowest paths were then tried in DFT. The record gives one that runs downhill from the gas if there is one, and otherwise the lowest, preferring those without side reactions. Each saddle has a negative curvature in DFT, and was followed down on both sides. A lower path, or another reaction altogether, may exist.", "zero_point_terms": "They are harmonic, from the vibrations of 14 atoms at and around the reacting bonds, with all the others held. Each is for r²SCAN+rVV10's own states, and needn't suit a method whose value is between others. DFT's are from central differences of 0.03 Å, which soften the turning of an X–H, so that a free H₂'s or HF's reads up to about 200i cm⁻¹. "}, "known_errors": ["This sort of step hasn't been checked against measurements. Where 17 of our saddles' energies from the gas were set against experiments, mostly for small molecules on silicon and metals, r²SCAN+rVV10 was off by 0.38 eV on average (70% of their mean size), and too low in 16. On the same structures the error was 0.30 eV (55%) in rev-vdW-DF2, 0.28 eV (51%) in RPBE. These checks, and any counts of repeated searches, are from calculations in our DFT code, another code. On our DFT code's structures for 81 cases, VASP's barriers and energies differed from that code's by a mean 0.016 eV in r²SCAN+rVV10 (1.4% of their mean size), by 0.009 eV or less in HSE06-D3(BJ) and RPBE (under 1%), and by 0.031 eV in rev-vdW-DF2 (3%). In the 38 quickest of 64 cases that were repeated whole, r²SCAN+rVV10's values differed by a median 0.013 eV (1%). But three of those searches ended with another path or site, and had values up to fourfold, or 1.5 eV, apart.", "In 94 random steps of this kind, a second search with two to four times the tries found a path more than 0.1 eV lower, or one with no barrier, in 6, where barriers averaged 1.0 eV. Six slower ones hadn't ended, and neither search can find a mechanism that wasn't among its routes.", "In our DFT code, a finer k-mesh moved barriers and reaction energies by under 0.01 eV on average (under 1%), and by 0.17 eV at most.", "Energies are electronic ones, extrapolated to no smearing, with no zero-point, thermal or entropy terms and no spin–orbit coupling. They hold for this slab and coverage, and the slab's size wasn't varied for this case."], "doubts": ["Some of these results are doubtful; see the notes after them."], "reacting_bonds": {"site_and_mechanism": "the group's CH₃ leaves with the other site's H", "bonds_to_form": ["C119–H113"], "bonds_to_break": ["Al114–C119", "Al2–H113"]}, "outcome": "One saddle was found on the path.", "values": [{"quantity": "barrier, for a later part of the step", "definition": "The energy of the saddle less that of the path's start.", "eV": {"r²SCAN+rVV10": 2.19, "HSE06-D3(BJ)": 2.21, "rev-vdW-DF2": 2.05, "RPBE": 2.09}, "agreement": "The slab's 3 methods with dispersion span 0.16 eV, or 7% of r²SCAN+rVV10's value.", "zero_point_term_to_add_eV": {"r²SCAN+rVV10": -0.08}}, {"quantity": "reverse barrier, for a part of the step", "definition": "The energy of the saddle less that of the path's end.", "eV": {"r²SCAN+rVV10": 0.81, "HSE06-D3(BJ)": 0.83, "rev-vdW-DF2": 0.79, "RPBE": 0.94}, "agreement": "The slab's 3 methods with dispersion span 0.04 eV, or 5% of r²SCAN+rVV10's value.", "zero_point_term_to_add_eV": {"r²SCAN+rVV10": -0.14}}, {"quantity": "reaction energy", "definition": "The energy of the products apart less that of the surface before the step. It's negative where the step releases energy. The surface after was relaxed from this path's end, and may not be in its lowest form.", "eV": {"r²SCAN+rVV10": 1.19, "HSE06-D3(BJ)": 1.23, "rev-vdW-DF2": 1.0, "RPBE": 0.57}, "agreement": "The slab's 3 methods with dispersion agree on the sign, and span 0.23 eV, or 19% of r²SCAN+rVV10's value. RPBE, without dispersion, has the same sign as r²SCAN+rVV10.", "zero_point_term_to_add_eV": {"r²SCAN+rVV10": 0.03}}, {"quantity": "reaction energy before anything leaves", "definition": "The energy of the path's end less that of the surface before the step.", "eV": {"r²SCAN+rVV10": 0.8, "HSE06-D3(BJ)": 0.79, "rev-vdW-DF2": 0.68, "RPBE": 0.64}, "agreement": "The slab's 3 methods with dispersion agree on the sign, and span 0.12 eV, or 15% of r²SCAN+rVV10's value. RPBE, without dispersion, has the same sign as r²SCAN+rVV10.", "zero_point_term_to_add_eV": {"r²SCAN+rVV10": 0.08}}, {"quantity": "desorption energy of what leaves", "definition": "The energy of the products apart less that of the path's end. It includes the surface's relaxation afterwards, and no barrier to it was searched for.", "eV": {"r²SCAN+rVV10": 0.39, "HSE06-D3(BJ)": 0.44, "rev-vdW-DF2": 0.32, "RPBE": -0.07}, "agreement": "The slab's 3 methods with dispersion agree on the sign, and span 0.12 eV, or 31% of r²SCAN+rVV10's value. RPBE, without dispersion, has the opposite sign to r²SCAN+rVV10.", "zero_point_term_to_add_eV": {"r²SCAN+rVV10": -0.04}}], "notes": ["No rate is given, since the barrier or the vibrations that were calculated don't support one.", "HSE06-D3(BJ)'s exact exchange is on VASP's coarser grid (PRECFOCK = Fast). "], "states": {"about": "All of these are r²SCAN+rVV10's, unless a key names another method. An atom's number is its place in the cell, and a bonded neighbour is any atom within about 1.3 times the sum of the covalent radii, which at a saddle can be a mere contact. Energies count from the surface before the step, with any arriving gas far away. An imaginary wavenumber is from DFT's curvature along a direction that the optimiser's model gave, so its size is roughly a lower limit. Stiff vibrations are the harmonic ones above 1300 cm⁻¹, of the atoms around the reacting bonds alone. A slab's gap and edges are those of the whole thin slab at its k-points, surface states and underside included, so they aren't the material's own. Those points omit Γ, so they can overstate even the slab's gap, and serve only to compare states. Where a molecule has no bound empty level, its LUMO is a state of its box. The dipole is the whole cell's, and is positive where its positive end is on top. Bader's charges are from VASP's smooth valence density, in basins that critic2 found, and in tests lay up to 0.23 e from those of our DFT code (about 6% of Si's, and 10% of H's). ", "in_order": [{"state": "the surface before the step", "is": "a minimum", "energy_eV": 0.0, "lengths_Å": {"C119–H113": 3.18, "Al114–C119": 1.96, "Al2–H113": 1.7}, "bonded_neighbours_Å": {"Al2": "H113 1.70, N23 1.86, N22 1.86, N6 1.89", "H113": "Al2 1.70, Al114 1.87", "Al114": "H113 1.87, N6 1.91, C115 1.96, C119 1.96", "C119": "H122 1.09, H121 1.10, H120 1.10, Al114 1.96"}, "bader_charges_e": {"Al2": 2.38, "H113": -0.8, "Al114": 2.3, "C119": -0.66}, "gap_eV": {"r²SCAN+rVV10": 3.42, "HSE06-D3(BJ)": 4.21}, "band_edges_from_the_vacuum_eV": {"r²SCAN+rVV10": {"highest_filled": -6.14, "lowest_empty": -2.72}, "HSE06-D3(BJ)": {"highest_filled": -6.65, "lowest_empty": -2.44}}, "dipole_e_Å": 0.73}, {"state": "the path's start", "is": "a minimum", "energy_eV": -0.58, "lengths_Å": {"C119–H113": 2.72, "Al114–C119": 3.09, "Al2–H113": 1.76}, "bonded_neighbours_Å": {"Al2": "H113 1.76, N23 1.85, N22 1.87, N6 1.89", "H113": "Al2 1.76, Al114 1.80", "Al114": "H113 1.80, N6 1.94, N7 1.96, C115 1.94", "C119": "H121 1.09, H120 1.10, H122 1.10, Al3 1.99"}, "bader_charges_e": {"Al2": 2.38, "H113": -0.79, "Al114": 2.33, "C119": -0.67}, "gap_eV": {"r²SCAN+rVV10": 3.3, "HSE06-D3(BJ)": 4.07}, "dipole_e_Å": 0.86, "other_bonds_since_the_reactants": "Al3–C119 and N7–Al114 formed"}, {"state": "the saddle", "is": "a saddle", "energy_eV": 1.61, "lengths_Å": {"C119–H113": 1.38, "Al114–C119": 3.23, "Al2–H113": 2.63}, "angles_deg": {"Al114–C119–H113": 27, "Al2–H113–C119": 151}, "imaginary_wavenumber_per_cm": 1054, "bonded_neighbours_Å": {"Al2": "N23 1.87, N6 1.90, N22 1.91", "H113": "C119 1.38, Al3 1.91", "Al114": "N6 1.94, N7 2.07, C115 1.97", "C119": "H121 1.09, H120 1.10, H122 1.10, H113 1.38, Al3 2.15"}, "bader_charges_e": {"Al2": 2.1, "H113": -0.2, "Al114": 1.73, "C119": -0.55}, "gap_eV": {"r²SCAN+rVV10": 1.98, "HSE06-D3(BJ)": 2.49}, "dipole_e_Å": 0.99, "other_bonds_since_the_reactants": "Al3–H113, Al3–C119 and N7–Al114 formed"}, {"state": "the path's end", "is": "a minimum", "energy_eV": 0.8, "lengths_Å": {"C119–H113": 1.09, "Al114–C119": 5.17, "Al2–H113": 5.68}, "bonded_neighbours_Å": {"Al2": "N23 1.85, N6 1.88, N22 1.90", "H113": "C119 1.09", "Al114": "C115 1.96, N7 2.01, N6 2.02", "C119": "H121 1.09, H113 1.09, H120 1.10, H122 1.11, Al4 2.51"}, "bader_charges_e": {"Al2": 2.15, "H113": 0.03, "Al114": 1.47, "C119": -0.17}, "gap_eV": {"r²SCAN+rVV10": 1.97, "HSE06-D3(BJ)": 2.46}, "dipole_e_Å": 1.02, "other_bonds_since_the_reactants": "Al4–C119 and N7–Al114 formed, and H113–Al114 parted"}, {"state": "the surface after the step", "is": "a minimum", "stiff_vibrations_per_cm": [1424, 1433, 2943, 3048, 3091], "bonded_neighbours_Å": {"Al2": "N23 1.85, N6 1.88, N22 1.90", "Al114": "C115 1.96, N7 2.02, N6 2.02"}, "bader_charges_e": {"Al2": 2.15, "Al114": 1.47}, "gap_eV": {"r²SCAN+rVV10": 1.95, "HSE06-D3(BJ)": 2.44}, "band_edges_from_the_vacuum_eV": {"r²SCAN+rVV10": {"highest_filled": -4.57, "lowest_empty": -2.62}, "HSE06-D3(BJ)": {"highest_filled": -4.79, "lowest_empty": -2.35}}, "dipole_e_Å": 0.81, "other_bonds_since_the_reactants": "N7–Al114 formed"}, {"state": "the leaving gas", "is": "a molecule of CH₄", "lengths_Å": {"C119–H113": 1.09}, "bonded_neighbours_Å": {"H113": "C119 1.09", "C119": "H113 1.09, H120 1.09, H122 1.09, H121 1.09"}, "bader_charges_e": {"H113": -0.06, "C119": 0.1}, "homo_lumo_gap_eV": {"r²SCAN+rVV10": 9.68, "HSE06-D3(BJ)": 10.15}}]}, "structures": {"about": "Positions in Å of the reacting groups and the atoms that hold them, with the vacuum along +z. The slab is periodic in its plane, so two bonded atoms may be printed a cell apart. The minima and saddles are r²SCAN+rVV10's.", "the path's start": "Al2 4.74 2.51 13.70; Al3 7.78 2.39 13.85; Al4 10.85 2.57 13.53; N6 4.76 4.40 13.73; N7 7.57 4.32 13.83; N22 3.15 1.89 12.94; N23 6.24 1.86 12.84; H113 5.39 2.60 15.33; Al114 6.09 4.25 15.12; C115 6.09 5.30 16.75; C119 7.98 1.89 15.76; H120 7.80 2.68 16.51; H121 7.35 1.04 16.03; H122 9.01 1.56 15.93", "the saddle": "Al2 4.76 2.51 13.77; Al3 7.72 2.45 13.76; Al4 10.85 2.58 13.53; N6 4.75 4.41 13.71; N7 7.60 4.33 13.82; N22 3.16 1.88 12.95; N23 6.23 1.84 12.82; H113 6.79 2.35 15.43; Al114 6.02 4.28 15.16; C115 6.09 5.75 16.46; C119 8.01 1.81 15.80; H120 8.64 2.62 16.18; H121 7.47 1.36 16.63; H122 8.61 0.98 15.39", "the path's end": "Al2 4.79 2.47 13.72; Al3 7.63 2.46 13.71; Al4 10.84 2.58 13.64; N6 4.78 4.35 13.77; N7 7.64 4.34 13.76; N22 3.16 1.88 12.94; N23 6.21 1.82 12.73; H113 9.74 1.79 16.42; Al114 6.22 4.14 15.17; C115 6.25 5.54 16.54; C119 10.76 1.82 16.04; H120 10.99 2.87 15.77; H121 11.47 1.54 16.81; H122 10.86 1.05 15.25"}, "notes_on_the_results": {"doubts": ["As relaxed, the path's start differs from the surface as it was built and described: it has gained 1 Al–C bond and 1 N–Al bond and has lost 1 Al–C bond.", "At the path's start Al114–C119 parted already. No saddle was located for that, and one may lie higher.", "The barrier counts from the path's start, in which a bond has already changed, and which lies 0.58 eV below the surface from which the reaction energy counts."]}, "run_times": ["relaxations with the learned potential PET-MAD and D3(BJ) (122 atoms): 81 s on 8 vCPUs (AMD EPYC).", "search for the step's paths with the learned potential PET-MAD and D3(BJ) (122 atoms): 3,933 s on 16 vCPUs (AMD EPYC).", "r²SCAN+rVV10 relaxation in VASP, with the learned potential PET-MAD choosing the steps, 2 runs (117 to 122 atoms): 500 to 783 s each on 32 vCPUs (Intel Xeon).", "r²SCAN+rVV10 single point in VASP, after a rough start in RPBE, 6 runs (117 to 122 atoms): 245 to 602 s each on 32 vCPUs (AMD EPYC, Intel Xeon).", "r²SCAN+rVV10 search for saddles and their ends in VASP, with the learned potential PET-MAD choosing the steps (122 atoms): 10,348 s on 32 vCPUs (Intel Xeon).", "r²SCAN+rVV10 relaxation of a molecule in VASP, with the learned potential PET-MAD choosing the steps (5 atoms): 78 s on 8 vCPUs (Intel Xeon).", "r²SCAN+rVV10 single point of a molecule in VASP, after a rough start in RPBE (5 atoms): 81 s on 8 vCPUs (Intel Xeon).", "rev-vdW-DF2 single point of a molecule in VASP, after a rough start in RPBE (5 atoms): 44 s on 8 vCPUs (AMD EPYC).", "RPBE single point of a molecule in VASP, after a rough start in RPBE (5 atoms): 20 s on 8 vCPUs (Intel Xeon).", "HSE06-D3(BJ) single point of a molecule in VASP, after a rough start in RPBE (5 atoms): 22 s on 8 vCPUs (Intel Xeon).", "rev-vdW-DF2 single point in VASP, after a rough start in RPBE, 5 runs (117 to 122 atoms): 281 to 357 s each on 16 vCPUs (AMD EPYC, Intel Xeon).", "RPBE single point in VASP, after a rough start in RPBE, 5 runs (117 to 122 atoms): 226 to 287 s each on 16 vCPUs (AMD EPYC, Intel Xeon).", "HSE06-D3(BJ) single point in VASP, after a rough start in RPBE, 5 runs (117 to 122 atoms): 1,347 to 1,603 s each on 32 vCPUs (AMD EPYC, Intel Xeon).", "r²SCAN+rVV10 force constants by finite differences in VASP, 5 runs (117 to 122 atoms): 5,915 to 12,021 s each on 32 vCPUs (AMD EPYC, Intel Xeon).", "r²SCAN+rVV10 force constants by finite differences in VASP (5 atoms): 495 s on 8 vCPUs (Intel Xeon)."]}